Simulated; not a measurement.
{"molecule": "HfH(NMe2)", "what": "How (dimethylamido)hydridohafnium ionises, takes up an electron and breaks into ions, in the gas", "formula": "C2H7HfN", "ligands": {"NMe2": "dimethylamido"}, "about": "Each species is calculated as one molecule in vacuum, in its lowest form found. Molecules are chosen to fill series, and some have never been made.", "series": ["The ions of MH(NMe2), in the gas", "The ions of Hf(NMe2)X, in the gas", "The ions of HfHX, in the gas", "The ions of HfH₂₋ₙ(NMe2)ₙ, in the gas", "The ions of HfH(NMe2)ₙ, in the gas", "Ions by the loss of H from MH(NMe2), in the gas", "Ions by the loss of X from Hf(NMe2)X, in the gas", "Ions by the loss of H from HfHX, in the gas", "Ions by the loss of H from HfH(NMe2)ₙ, in the gas", "Ions by the loss of NMe2 from MH(NMe2), in the gas", "Ions by the loss of NMe2 from Hf(NMe2)X, in the gas", "Ions by the loss of X from HfHX, in the gas", "Ions by the loss of NMe2 from HfH(NMe2)ₙ, in the gas"], "method": {"program": "PySCF 2.15.1, with density fitting. Our own code converges most of its orbitals, by direct minimisation, moves the atoms, and does some of its sums in a faster order.", "structures": "Relaxed in ωB97X-D3(BJ) and def2-TZVP (def2-SVP on C and H past 12 atoms), with core potentials beyond Kr, and with diffuse s and p functions for an anion. Differences of its forces gave the harmonic vibrations. Hirshfeld's charges and spins rest on spherical, spin-restricted Hartree–Fock atoms in their ground configurations, with fractional fillings.", "search": "A neutral's shapes, conformers and spins were searched with the learned potential OrbMol-v2, and then with DFT. Each ion was relaxed in its likely spins, first in def2-SVP, from the neutral's structure, from forms that the potential proposed and, with up to 8 atoms, from stretched and bent ones. NMe2⁺ also started with a hydrogen moved on to the radical's N, O or S. An ion is given in the lowest form that any start reached, even if its bonds changed. Other isomers weren't searched for, and may lie lower.", "energies": "Differences of single points on those structures, with all electrons and scalar relativity (X2C), in x2c-TZVPPall with diffuse s, p and d functions (on H, x2c-TZVPall with a diffuse s). Each electronic state is the lowest found in ωB97X-D3(BJ), and the other methods start from it. Open shells are unrestricted, and so is a singlet where that was found to lower it. The main method is ωB97M-V, whose VV10 term is added after convergence, and B2GP-PLYP is a double hybrid. Each species has the spin that is lowest in ωB97M-V, unless all three other functionals put another lower. PBE0, and r²SCAN more so, tend to spread a hole or an extra electron too widely, which makes such ions too stable. An anion counts only if it holds its electron, in ωB97M-V and at its own structure, since the energy of one that doesn't depends on the basis.", "CCSD(T)": "On BHandHLYP's determinant of the same state, in x2c-QZVPPall with diffuse s to f functions (on H, x2c-TZVPPall with diffuse s and p). The empty orbitals are cut to the natural ones with fillings over about 10⁻⁴, and MP2 adds the rest. The valence is correlated, with the outer core of groups 1 to 12 and the filled d shell of groups 13 and 14. It isn't extrapolated to a complete basis.", "shared_terms": "Every method's value includes the same spin–orbit shift, from two-component X2C with Boettger's screening, in a split-valence basis, with 30% exact and 70% non-collinear Slater exchange, whose spin part is scaled where a transition metal's spin would otherwise change. In tests that scaling itself lowered a state by up to 0.14 eV (2% of an ionisation energy), and which states had it isn't recorded. The shift can also miss much of a degenerate level's lowering, which matters most in small radicals of heavy metals. Adiabatic values and thresholds are for 0 K, with the same unscaled zero-point energies. Vertical ones have none. An affinity is positive where the anion lies below the neutral.", "neutrals_whose_search_was_refined_in_PBE0-D3(BJ)_in_dft": ["Hf(NMe2)", "HfH", "NMe2"]}, "checks_against_measurements": ["On 24 measured vertical ionisation energies of transition metals' compounds (d⁰ and d¹⁰ halides and oxides, metallocenes and two carbonyls), ωB97M-V is off by a mean of 0.22 eV (2.3%), which passes the limit of 5% that was set beforehand, as do its trends. It had no case like this one, so this counts as unchecked.", "On 23 measured adiabatic ionisation energies of transition metals' compounds (small oxides, carbonyls, Cp compounds and three monofluorides), ωB97M-V is off by a mean of 0.22 eV (2.9%), which passes the limit of 5% that was set beforehand, as do its trends. It had no case like this one, so this counts as unchecked.", "On 36 measured adiabatic electron affinities of transition metals' compounds (mostly oxides and carbonyls, with only two halides), ωB97M-V is off by a mean of 0.20 eV (9.8%), which passes the limit of 12% that was set beforehand, as do its trends. It had no case like this one, so this counts as unchecked.", "On 14 measured vertical detachment energies (two thirds of them of metal halides' closed-shell anions), ωB97M-V is off by a mean of 0.13 eV (2.7%), but that is too few to judge. It gave no value for 1 more. Its mean signed error is -2.0%, and its largest is 0.22 eV. Its differences between related molecules are 17% off, and 5 of the 5 that are clearly not zero have the right sign. The other methods' mean errors are PBE0-D3(BJ) 11.1% on 14, r²SCAN-D4 15.0% on 14, B2GP-PLYP-D3(BJ) 5.4% on 14, CCSD(T) 1.2% on 14.", "On 16 measured thresholds of dissociative ionisation (of halomethanes, three hydrides and three carbonyls), ωB97M-V is off by a mean of 0.25 eV (2.1%), which passes the limit of 3% that was set beforehand, as do its trends. It had no case like this one, so this counts as unchecked.", "Vertical affinities and the other thresholds have no check of their own."], "check_of_the_search": "120 of these molecules, of up to 25 atoms, were drawn at random and calculated again from other starts, with twice the search. Of 63 main-group ones, 59 kept their ionisation energies and adiabatic affinity within 0.05 eV (about 0.5% of an ionisation energy), and in 1 a value changed by over 0.2 eV or only one search found the ion. Of 57 with a transition metal, 54 kept their ionisation energies and adiabatic affinity within 0.05 eV (about 0.5% of an ionisation energy), and in none a value changed by over 0.2 eV or only one search found the ion.", "check_in_a_second_code": "Psi4 1.11 repeated ωB97M-V's single points for 56 small molecules drawn at random, from its own first guess and with no search for the electronic state. Of 99 adiabatic ionisation energies and affinities, 88 agree within 0.02 eV (about 0.2% of an ionisation energy, or 1% of an affinity), and 9 differ by over 0.1 eV. In 8 of those Psi4's total energies are the higher, as they would be if it stopped in a higher state. The median difference is 0.3 meV. ", "doubts": ["Some of these results are doubtful; see the notes after them."], "ionisation": {"vertical_ionisation_energy": {"eV": {"ωB97M-V": 6.57, "PBE0-D3(BJ)": 6.42, "r²SCAN-D4": 6.46, "B2GP-PLYP-D3(BJ)": 6.43, "CCSD(T)": 6.65}, "agreement": "They agree on its sign, and span 0.23 eV (4% of ωB97M-V's).", "of_which_eV": {"spin–orbit": 0.07}}, "adiabatic_ionisation_energy": {"eV": {"ωB97M-V": 6.34, "PBE0-D3(BJ)": 6.17, "r²SCAN-D4": 6.15, "B2GP-PLYP-D3(BJ)": 6.21, "CCSD(T)": 6.46}, "agreement": "They agree on its sign, and span 0.31 eV (5% of ωB97M-V's).", "of_which_eV": {"zero-point": 0.02, "spin–orbit": 0.05}}, "the_ion's_relaxation_from_the_neutral's_structure_in_ωB97M-V_eV": -0.23, "the_orbital_that_is_emptied_in_ωB97M-V": {"percent_on": {"Hf 6s": 49, "Hf 5d": 41, "beyond the free atoms' filled and partly filled shells": 6}, "rms_radius_Å": 1.8, "without_that_electron_it_is_a": "doublet"}}, "attachment": {"anion's_vertical_detachment_energy": {"eV": {"ωB97M-V": 0.24, "PBE0-D3(BJ)": 0.32, "r²SCAN-D4": 0.37, "B2GP-PLYP-D3(BJ)": 0.18, "CCSD(T)": 0.31}, "agreement": "They agree on its sign, and span 0.19 eV (79% of ωB97M-V's).", "of_which_eV": {"spin–orbit": 0.01}}, "the_ion's_relaxation_from_the_neutral's_structure_in_ωB97M-V_eV": -0.06, "the_extra_electron's_orbital_in_the_relaxed_anion_in_ωB97M-V": {"percent_on": {"Hf 5d": 95, "beyond the free atoms' filled and partly filled shells": 5}, "rms_radius_Å": 1.6, "note": "One of the two states is a broken-symmetry singlet, which can make this orbital too local.", "without_that_electron_it_is_a": "singlet"}}, "breaking": {"a_threshold_is": "The least energy that an electron has to bring, for two parts at rest in their lowest forms. An ion can appear later than that, since no barrier or rate of breaking is calculated, and attachment happens only at the molecule's resonances, which aren't calculated either. A negative threshold means that the step gives out energy. To break a bond into neutrals or an ion pair, an electron usually has to excite the molecule first, which can take several eV more than the energy given. Only the breaks that are listed were calculated, and another, such as one within a ligand or the loss of H2 or HX, may need less.", "breaks": [{"parts": [{"species": "Hf(NMe2)", "name": "(dimethylamido)hafnium", "spins": {"Hf(NMe2)": "doublet", "Hf(NMe2)⁺": "singlet"}, "in_ωB97M-V_eV": {"adiabatic ionisation energy": 5.9}, "notes": ["The lowest form found of Hf(NMe2)⁻ doesn't hold its electron in ωB97M-V."]}, {"species": "H", "name": "hydrogen atom", "spins": {"H": "doublet", "H⁺": "singlet", "H⁻": "singlet"}, "in_ωB97M-V_eV": {"adiabatic ionisation energy": 13.45, "adiabatic electron affinity": 0.76}}], "thresholds": [{"bond dissociation energy at 0 K": "HfH(NMe2) → Hf(NMe2) + H", "eV": {"ωB97M-V": 2.9, "PBE0-D3(BJ)": 2.85, "r²SCAN-D4": 2.96, "B2GP-PLYP-D3(BJ)": 2.84, "CCSD(T)": 2.95}, "agreement": "They agree on its sign, and span 0.12 eV (4% of ωB97M-V's).", "of_which_eV": {"zero-point": -0.15, "spin–orbit": -0.1}}, {"dissociative ionisation": "e⁻ + HfH(NMe2) → Hf(NMe2)⁺ + H + 2 e⁻", "eV": {"ωB97M-V": 8.8, "PBE0-D3(BJ)": 8.75, "r²SCAN-D4": 8.84, "B2GP-PLYP-D3(BJ)": 8.64, "CCSD(T)": 8.88}, "agreement": "They agree on its sign, and span 0.24 eV (3% of ωB97M-V's).", "of_which_eV": {"zero-point": -0.13, "spin–orbit": 0.01}, "dissociation_energy_of_HfH(NMe2)⁺_into_these_in_ωB97M-V_eV": 2.45}, {"dissociative ionisation": "e⁻ + HfH(NMe2) → Hf(NMe2) + H⁺ + 2 e⁻", "eV": {"ωB97M-V": 16.35, "PBE0-D3(BJ)": 16.49, "r²SCAN-D4": 16.57, "B2GP-PLYP-D3(BJ)": 16.42, "CCSD(T)": 16.55}, "agreement": "They agree on its sign, and span 0.22 eV (1% of ωB97M-V's).", "of_which_eV": {"zero-point": -0.15, "spin–orbit": -0.1}, "dissociation_energy_of_HfH(NMe2)⁺_into_these_in_ωB97M-V_eV": 10.01}, {"dissociative attachment": "e⁻ + HfH(NMe2) → Hf(NMe2) + H⁻", "eV": {"ωB97M-V": 2.14, "PBE0-D3(BJ)": 2.27, "r²SCAN-D4": 2.29, "B2GP-PLYP-D3(BJ)": 2.33, "CCSD(T)": 2.23}, "agreement": "They agree on its sign, and span 0.19 eV (9% of ωB97M-V's).", "of_which_eV": {"zero-point": -0.15, "spin–orbit": -0.1}, "dissociation_energy_of_HfH(NMe2)⁻_into_these_in_ωB97M-V_eV": 2.28}, {"ion pair": "e⁻ + HfH(NMe2) → Hf(NMe2)⁺ + H⁻ + e⁻", "eV": {"ωB97M-V": 8.03, "PBE0-D3(BJ)": 8.17, "r²SCAN-D4": 8.17, "B2GP-PLYP-D3(BJ)": 8.14, "CCSD(T)": 8.16}, "agreement": "They agree on its sign, and span 0.14 eV (2% of ωB97M-V's).", "of_which_eV": {"zero-point": -0.13, "spin–orbit": 0.01}}]}, {"parts": [{"species": "HfH", "name": "hafnium monohydride", "spins": {"HfH": "doublet", "HfH⁺": "singlet", "HfH⁻": "triplet"}, "in_ωB97M-V_eV": {"adiabatic ionisation energy": 6.77, "adiabatic electron affinity": 0.22}}, {"species": "NMe2", "name": "dimethylaminyl radical", "spins": {"NMe2": "doublet", "NMe2⁺": "singlet", "NMe2⁻": "singlet"}, "in_ωB97M-V_eV": {"adiabatic ionisation energy, to NMe2⁺ (rearranged)": 5.76, "adiabatic electron affinity": 0.47}, "notes": ["NMe2⁺ has 1 stretched or broken C–H bond (1.97 Å) and 1 new N–H contact at a bonding distance (1.02 Å).", "In the search's def2-SVP, the lowest form with the neutral's bonds is a triplet 3.2 eV higher, which may not be a minimum."]}], "thresholds": [{"bond dissociation energy at 0 K": "HfH(NMe2) → HfH + NMe2", "eV": {"ωB97M-V": 4.01, "PBE0-D3(BJ)": 4.08, "r²SCAN-D4": 4.0, "B2GP-PLYP-D3(BJ)": 4.23, "CCSD(T)": 4.17}, "agreement": "They agree on its sign, and span 0.23 eV (6% of ωB97M-V's).", "of_which_eV": {"zero-point": -0.14, "spin–orbit": -0.14}}, {"dissociative ionisation": "e⁻ + HfH(NMe2) → HfH⁺ + NMe2 + 2 e⁻", "eV": {"ωB97M-V": 10.79, "PBE0-D3(BJ)": 10.82, "r²SCAN-D4": 10.78, "B2GP-PLYP-D3(BJ)": 10.98, "CCSD(T)": 11.03}, "agreement": "They agree on its sign, and span 0.25 eV (2% of ωB97M-V's).", "of_which_eV": {"zero-point": -0.13, "spin–orbit": -0.04}, "dissociation_energy_of_HfH(NMe2)⁺_into_these_in_ωB97M-V_eV": 4.44}, {"dissociative ionisation": "e⁻ + HfH(NMe2) → HfH + NMe2⁺ (rearranged) + 2 e⁻", "eV": {"ωB97M-V": 9.77, "PBE0-D3(BJ)": 9.97, "r²SCAN-D4": 10.0, "B2GP-PLYP-D3(BJ)": 9.96, "CCSD(T)": 9.9}, "agreement": "They agree on its sign, and span 0.23 eV (2% of ωB97M-V's).", "of_which_eV": {"zero-point": 0.0, "spin–orbit": -0.14}, "dissociation_energy_of_HfH(NMe2)⁺_into_these_in_ωB97M-V_eV": 3.43}, {"dissociative attachment": "e⁻ + HfH(NMe2) → HfH⁻ + NMe2", "eV": {"ωB97M-V": 3.8, "PBE0-D3(BJ)": 3.62, "r²SCAN-D4": 3.5, "B2GP-PLYP-D3(BJ)": 3.99, "CCSD(T)": 3.86}, "agreement": "They agree on its sign, and span 0.49 eV (13% of ωB97M-V's).", "of_which_eV": {"zero-point": -0.17, "spin–orbit": -0.15}, "dissociation_energy_of_HfH(NMe2)⁻_into_these_in_ωB97M-V_eV": 3.94}, {"dissociative attachment": "e⁻ + HfH(NMe2) → HfH + NMe2⁻", "eV": {"ωB97M-V": 3.55, "PBE0-D3(BJ)": 3.68, "r²SCAN-D4": 3.6, "B2GP-PLYP-D3(BJ)": 3.76, "CCSD(T)": 3.66}, "agreement": "They agree on its sign, and span 0.21 eV (6% of ωB97M-V's).", "of_which_eV": {"zero-point": -0.22, "spin–orbit": -0.14}, "dissociation_energy_of_HfH(NMe2)⁻_into_these_in_ωB97M-V_eV": 3.69}, {"ion pair": "e⁻ + HfH(NMe2) → HfH⁻ + NMe2⁺ (rearranged) + e⁻", "eV": {"ωB97M-V": 9.55, "PBE0-D3(BJ)": 9.51, "r²SCAN-D4": 9.49, "B2GP-PLYP-D3(BJ)": 9.72, "CCSD(T)": 9.6}, "agreement": "They agree on its sign, and span 0.23 eV (2% of ωB97M-V's).", "of_which_eV": {"zero-point": -0.02, "spin–orbit": -0.15}}]}], "notes": ["In ωB97M-V the lowest dissociative ionisation here is e⁻ + HfH(NMe2) → Hf(NMe2)⁺ + H + 2 e⁻, at 8.80 eV. It's the lowest in the other methods too.", "In ωB97M-V the lowest dissociative attachment here is e⁻ + HfH(NMe2) → Hf(NMe2) + H⁻, at 2.14 eV. It's the lowest in the other methods too."]}, "structures": [{"species": "HfH(NMe2)", "spin": "singlet", "spins_relaxed": ["singlet", "triplet"], "electronic_energies_of_other_low_spins_over_this_one_eV": {"triplet": {"ωB97M-V": 0.58, "PBE0-D3(BJ)": 0.34, "r²SCAN-D4": 0.27, "B2GP-PLYP-D3(BJ)": 0.5}}, "starts_relaxed": {"by the learned potential": 50, "by DFT": 2}, "in_ωB97X-D3(BJ)": {"parts": [{"part": "Hf", "count": 1, "Hirshfeld_charge_e": 0.36}, {"part": "H", "count": 1, "distances_Å": {"Hf–H": 1.86}, "Hirshfeld_charge_e": -0.21}, {"part": "NMe2", "count": 1, "distances_Å": {"Hf–N": 1.987}, "Hirshfeld_charge_e": -0.14}], "angles_degrees": {"H–Hf–N": [129]}, "zero_point_energy_eV": 2.367, "atoms_Å": "Hf 0.000 0.000 0.000; H 0.677 1.542 0.789; C -0.395 0.429 -3.125; N -0.451 -0.342 -1.904; C -0.958 -1.694 -2.084; H -1.391 0.537 -3.576; H -0.008 1.430 -2.916; H 0.263 -0.043 -3.866; H -1.985 -1.695 -2.470; H -0.979 -2.234 -1.122; H -0.325 -2.280 -2.762"}}, {"species": "HfH(NMe2)⁺", "spin": "doublet", "⟨S²⟩_in_ωB97M-V": 0.75, "starts_relaxed": {"by the learned potential": 20, "by DFT": 2}, "in_ωB97X-D3(BJ)": {"parts": [{"part": "Hf", "count": 1, "Hirshfeld_charge_e": 1.0, "Hirshfeld_spin": 0.96}, {"part": "H", "count": 1, "distances_Å": {"Hf–H": 1.812}, "Hirshfeld_charge_e": -0.12, "Hirshfeld_spin": 0.02}, {"part": "NMe2", "count": 1, "distances_Å": {"Hf–N": 1.922}, "Hirshfeld_charge_e": 0.13, "Hirshfeld_spin": 0.03}], "angles_degrees": {"H–Hf–N": [106]}, "zero_point_energy_eV": 2.384, "atoms_Å": "Hf 0.000 0.000 0.000; H 1.289 -1.026 -0.754; C -1.988 1.624 -1.241; N -0.588 1.204 -1.378; C 0.099 1.717 -2.565; H -2.447 1.179 -0.341; H -2.579 1.293 -2.098; H -2.056 2.709 -1.139; H -0.411 1.377 -3.470; H 0.109 2.809 -2.545; H 1.128 1.354 -2.588"}}, {"species": "HfH(NMe2)⁻", "spin": "doublet", "⟨S²⟩_in_ωB97M-V": 0.76, "spins_relaxed": ["doublet", "quartet"], "starts_relaxed": {"by the learned potential": 40, "by DFT": 4}, "in_ωB97X-D3(BJ)": {"parts": [{"part": "Hf", "count": 1, "Hirshfeld_charge_e": -0.29, "Hirshfeld_spin": 0.97}, {"part": "H", "count": 1, "distances_Å": {"Hf–H": 1.948}, "Hirshfeld_charge_e": -0.28, "Hirshfeld_spin": 0.01}, {"part": "NMe2", "count": 1, "distances_Å": {"Hf–N": 2.062}, "Hirshfeld_charge_e": -0.42, "Hirshfeld_spin": 0.02}], "angles_degrees": {"H–Hf–N": [132]}, "zero_point_energy_eV": 2.3, "atoms_Å": "Hf 0.000 0.000 0.000; H 0.568 1.337 1.298; C -0.137 1.192 -2.950; N -0.344 0.112 -2.030; C -0.873 -1.074 -2.659; H -1.078 1.518 -3.431; H 0.281 2.058 -2.424; H 0.563 0.925 -3.762; H -1.847 -0.888 -3.144; H -1.026 -1.863 -1.910; H -0.193 -1.483 -3.427"}}], "notes_on_the_results": {"doubts": ["In the reference determinant of B2GP-PLYP-D3(BJ), HfH(NMe2)⁻ is a mixture of spins (⟨S²⟩ is 1.03, against 0.75 for a pure doublet), which makes B2GP-PLYP-D3(BJ) less sure.", "In the reference determinant of CCSD(T), Hf(NMe2)⁺ is a mixture of spins (⟨S²⟩ is 0.42, against 0.00 for a pure singlet), which makes CCSD(T) less sure.", "In ωB97M-V, HfH⁺ is a mixture of spins (⟨S²⟩ is 0.50, against 0.00 for a pure singlet), and no energy is corrected for that.", "In the reference determinant of B2GP-PLYP-D3(BJ), HfH(NMe2)⁻ at the neutral's structure is a mixture of spins (⟨S²⟩ is 1.01, against 0.75 for a pure doublet), which makes B2GP-PLYP-D3(BJ) less sure.", "In the reference determinant of CCSD(T), HfH(NMe2) at the anion's structure is a mixture of spins (⟨S²⟩ is 0.51, against 0.00 for a pure singlet), which makes CCSD(T) less sure."]}, "run_times": ["search over shapes, conformers and spins, with the learned potential OrbMol-v2 (11 atoms): 31 s on 4 vCPUs (Intel Xeon).", "ωB97X-D3(BJ) relaxations of a neutral species, with its vibrations, and its single points in four functionals and with spin–orbit coupling, and its ions at that structure, its Hartree–Fock orbitals and its dipole in small fields, in PySCF, 5 runs (1 to 11 atoms): 6 to 1,746 s each on 4 vCPUs (AMD EPYC).", "CCSD(T) in a quadruple-zeta basis, in PySCF, 9 runs (10 to 11 atoms): 282 to 1,604 s each on 8 vCPUs (AMD EPYC, Intel Xeon).", "search over the ions' shapes, conformers and spins, with the learned potential OrbMol-v2, 3 runs (9 to 11 atoms): 39 to 78 s each on 4 vCPUs (AMD EPYC).", "ωB97X-D3(BJ) relaxations of a cation, with its vibrations, and its single points in four functionals and with spin–orbit coupling, in PySCF, 5 runs (1 to 11 atoms): 4 to 953 s each on 4 vCPUs (AMD EPYC, Intel Xeon).", "ωB97X-D3(BJ) relaxations of an anion, with its vibrations, and its single points in four functionals and with spin–orbit coupling, in PySCF, 4 runs (1 to 11 atoms): 4 to 2,787 s each on 4 vCPUs (AMD EPYC).", "ωB97X-D3(BJ) relaxations of an anion, in PySCF (10 atoms): 1,849 s on 4 vCPUs (AMD EPYC).", "CCSD(T) in a quadruple-zeta basis, in PySCF, 9 runs (1 to 9 atoms): 4 to 250 s each on 4 vCPUs (AMD EPYC, Intel Xeon).", "a repeat of a neutral's Hartree–Fock orbitals, in PySCF (11 atoms): 13 s on 16 vCPUs (AMD EPYC).", "a repeat of two charges' ωB97M-V single points, for the orbital between them, in PySCF (11 atoms): 206 s on 4 vCPUs (AMD EPYC)."]}